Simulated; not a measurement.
{"formula": "Ti2Bi", "space_group": "I4/mmm", "property": "Bader charges", "method": {"name": "r²SCAN, with Bader's analysis of the density", "program": "our DFT code", "known_error": "In our tests on over 100 crystals, our DFT code's and VASP's mean charges of an element differed by 0.01 e in the median, and by about 0.3 e at most, in perchlorates, where our DFT code's match a calculation with all the electrons."}, "notes": ["A Bader charge is not an oxidation state: in a salt it's usually smaller, and in an alloy it also counts how the atoms share the space.", "Our own script averages the atoms' charges, and gives any maximum of the density on a bond between two like atoms of a non-metal or metalloid to those atoms.", "Electrons between the atoms, as in an electride, count as an atom's unless the density has a maximum there.", "The values leave out spin–orbit coupling.", "The remaining notes are on the crystal's structure and ground state.", "A crystal with this formula and space group has been made, but this one began from another, predicted structure, and needn't have the same arrangement of atoms."], "caution": "The crystal's structure or ground state is in some doubt; see the notes after the results.", "structure": {"cell": {"a": 3.591, "c": 9.011}, "sites": [["Ti", "4e", 0, 0, 0.3307], ["Bi", "2a", 0, 0, 0]], "relaxed_in": "r²SCAN", "starting_structure": "a calculated one from the Open Quantum Materials Database"}, "values": {"mean_charges_e": {"Ti": 0.61, "Bi": -1.22}, "mean_basin_volumes_Å3": {"Ti": 14.9, "Bi": 28.2}}, "ground_state": {"method": "r²SCAN", "program": "our DFT code", "energy_above_hull_meV_per_atom": 61, "magnetic_order": "ferromagnetic"}, "notes_on_the_results": {"notes": ["The remaining notes are on the crystal's structure and ground state.", "The crystal lies 61 meV per atom above another structure of this formula, one from the Materials Project in space group I4/mmm too but with its atoms arranged differently.", "DFT often gives a metal weak moments that the real one lacks, so this one's may not be real."]}, "run_times": {"this_property": ["Our DFT code, r²SCAN single point with Bader charges (3 atoms, 4,000 k-points, spin-polarised): 62 s on 4 vCPUs (AMD EPYC)."]}}